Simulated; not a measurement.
{"formula": "ZnInGaO4", "space_group": "Cmcm", "property": "point defect", "of": {"defect": "In on Ga's site"}, "method": {"name": "r²SCAN supercell at one k-point, searched from several starting structures in PBEsol, corrected for its size, and set against HSE06's band edges", "program": "VASP 6.6.1, with our DFT code for the band edges and the permittivity, and pydefect 0.10.1 for the correction", "known_error": "This sort of defect wasn't checked systematically, but donors' levels deeper than 0.1 eV were 0.4 eV from measured ones on average, and anion vacancies' 0.6 eV; formation energies were 0.5 eV off for Schottky and Frenkel pairs, nearly all in halides, and a like calculation of neutral oxygen vacancies was 0.8 eV off."}, "notes": ["Charges from +2 to −2 were calculated, in a supercell of 84 atoms whose images lie 9.8 Å apart. There, at one mean-value k-point, away from Γ, VASP relaxed 15 defect structures with PBEsol, and then, with r²SCAN, the best at each charge that the defect held. A relaxation stops, often at its first step in the second functional, once it is predicted to gain under 4 meV more in the first or 8 meV in the second, and that gain is counted. One that runs out of steps may have up to 50 meV left. The size correction (after Kumagai and Oba) uses a static permittivity of 9 to 23 by axis.", "An electron that might trap itself beside it wasn't sought. Only the nearest neighbours are listed, so longer bonds may be left out. HSE06 often makes so wide a gap too narrow, by a few tenths of an eV or, in the widest, by over 2 eV, so levels may lie further from one edge or both than is given, and one just inside the true gap may be missed. The edges' error also passes into the formation energies of charged states, and of those with a shallow or localised carrier.", "The remaining notes are on the crystal's structure and ground state.", "The gap of an oxide of Zn, Cd, In or tetravalent Sn in r²SCAN is often half the real one."], "caution": "Some of these results are doubtful; see the notes after them.", "structure": {"cell": {"a": 5.797, "b": 8.96, "c": 6.419}, "sites": [["Zn", "4c", 0, 0.3383, 0.25], ["In", "4a", 0, 0, 0], ["Ga", "4c", 0, 0.6536, 0.25], ["O", "8f", 0, 0.2367, 0.5119], ["O", "8g", 0.2389, 0.5086, 0.25]], "relaxed_in": "r²SCAN", "starting_structure": "a calculated one from the Alexandria database"}, "values": {"host_band_gap_eV": 2.74, "stable_charges": [0], "transition_levels": [], "formation_energy_with_fermi_level_at_valence_band_top_eV": {"0": 0.65}, "formation_energy_with_fermi_level_in_mid_gap_eV": 0.65, "growth_for_these_energies": {"favours_the_defect": "most", "chemical_potentials_from_elements_at_0_K_eV": {"In": 0.0, "Ga": -0.78}, "in_equilibrium_with": ["the phases into which the crystal would decompose, in its place", "solid In₂O₃ from the Materials Project", "solid ZnO from the Materials Project"]}}, "ground_state": {"method": "r²SCAN", "program": "our DFT code", "energy_above_hull_meV_per_atom": 62, "magnetic_order": "none"}, "notes_on_the_results": {"notes": ["Aligned by the mean electrostatic potential, HSE06's valence-band top lies 0.87 eV below r²SCAN's, and its conduction-band bottom 0.28 eV above r²SCAN's, whose gap is 1.59 eV with the supercell's settings. Unless it is said below, a deep level stays put while those edges move, so its depth changes by that edge's shift.", "At a charge of 0, it has 4 O at 2.00 to 2.10 Å, where Ga had 4 O at 1.82 to 1.90 Å. At a charge of +1 the defect has the localised hole. 58% of its orbital is on one O, with 30% in all on two more O nearby. The first O's bond to Zn, of 1.88 Å, lengthens by 0.04 Å, and its 2 bonds to In, of 2.00 to 2.08 Å, lengthen by between 0.06 and 0.11 Å. Farther out, two O at 2.89 Å move most, by 0.25 to 0.27 Å inwards.", "These energies put the crystal 62 meV per atom above its competing phases of other formulas, so it is taken as level with them, which narrows the chemical potentials' range or fixes them.", "The following capture's numbers are only for information, and aren't settled, since the energy of one of its two charges isn't. At a charge of +1 the defect can capture an electron from the conduction-band bottom, which frees 2.17 eV. The atoms then move, by 2.5 amu^½ Å in mass-weighted distance, and give 0.94 eV to phonons, so the emission peaks at 1.23 eV. Of that relaxation, 0.30 eV is the correction for the cell's size, mostly for the ions' polarisation beyond it. The motion and its forces are only those within the cell. By the forces that set off that motion, the phonons' mean energy is 45 meV, and so the Huang–Rhys factor is 21. That makes the band 0.48 eV wide at half its height in the cold, and 0.58 eV at 300 K. The two states' parabolas cross 0.40 eV up, which is the classical barrier to capture without light. Any error in HSE06's gap passes into these energies.", "A hole traps itself beside it by 0.57 eV, and in the perfect crystal by 0.54 eV, so the defect hardly binds it, and the energy and levels at a charge of +1 aren't counted.", "These numbers aren't settled, and are only for information. With the Fermi level at the valence-band top, the formation energy came out at 1.99 eV at a charge of +2 and 0.09 eV at +1. A localised carrier's energy is from an orbital of the distorted cell without it, and moves with its band edge from r²SCAN to HSE06. Counted from the valence-band top, the runs put the level (+1/0) at 0.57 eV.", "O₂ is taken as no richer than at 1000 K and 1 bar, and all else is at 0 K. No growth is in equilibrium with so unstable a crystal. Its own atoms' chemical potentials are on average 0.06 eV higher than those that are used, and one element's may be several times that, which would shift the formation energies, but not the levels.", "The remaining notes are on the crystal's structure and ground state.", "Another structure of this formula, one from the Materials Project in space group R3m, lies 40 meV per atom below the crystal."]}, "run_times": {"this_property": ["Our DFT code, r²SCAN single point (14 atoms, 60 k-points): 9 s on 4 vCPUs (AMD EPYC).", "Our DFT code, HSE06 single point (14 atoms, 64 k-points): 37 s on 16 vCPUs (AMD EPYC).", "Our DFT code, r²SCAN single point with band energies (14 atoms, 180 k-points, bands at 4 k-points): 11 s on 4 vCPUs (AMD EPYC).", "Our DFT code, r²SCAN DFPT Γ-point phonons, permittivity and Born charges with their ground state (14 atoms, 96 k-points, further k-points of its own for the field's response): 45 s on 16 vCPUs (AMD EPYC).", "pydefect, finite-size charge corrections, 17 runs: 3 to 7 s each on 4 vCPUs (AMD EPYC), summing to 59 s.", "Its runs, timed or not, include those on the perfect crystal, and any on an element, but not those behind its hull of competing phases."]}}